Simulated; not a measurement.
{"formula": "Sr2MgAl3", "space_group": "R-3m", "property": "relaxed structure and formation energy", "method": {"name": "r²SCAN", "program": "dft", "known_error": "On alloys and other crystals with few anions or none in our tests, it missed measured formation enthalpies by 0.05 eV per atom and volumes by 1.5% on average. Its competing phases and elements may have used any of our builds. Put on one zero, their energies agreed within 0.13 meV per atom in nine of ten, but about one magnetic run in fifty ended in another state."}, "notes": ["A learned potential took the relaxation's first steps, and DFT finished it. No distortion of lower symmetry was looked for, except any that an order of spins or orbitals brings, so the crystal may be unstable against one.", "The hull is built from a list of measured and predicted phases of these elements, in the same method. Most of those were relaxed by a learned potential and then loosely by DFT, which in a few left the potential's cell as it was.", "The states at the Fermi level are averaged over about 0.1 eV.", "The formation energy is relative to fcc Sr (ferromagnetic in r²SCAN, unlike the real metal; the moments lower that metal by about 8 meV per Sr atom), hcp Mg and fcc Al."], "structure": {"cell": {"a": 5.99, "c": 14.544}, "sites": [["Sr", "6c", 0, 0, 0.3783], ["Mg", "3a", 0, 0, 0], ["Al", "9d", 0.5, 0, 0.5]], "relaxed_in": "r²SCAN", "before_relaxation": {"source": "a calculated one from the Alexandria database", "space_group": "R-3m", "cell": {"a": 5.999, "c": 14.602}, "sites": [["Sr", "6c", 0, 0, 0.3781], ["Mg", "3a", 0, 0, 0], ["Al", "9d", 0.5, 0, 0.5]]}}, "values": {"formation_energy_eV_per_atom": -0.224, "energy_above_hull_meV_per_atom": 29, "cohesive_energy_eV_per_atom": 2.9, "band_gap_eV": 0.0, "states_at_fermi_level_per_eV_per_atom": 0.52, "unenhanced_sommerfeld_coefficient_mJ_per_K2_per_mol_of_atoms": 1.24, "density_g_per_cm3": 3.09, "volume_Å3_per_atom": 25.11, "magnetic_order": "none", "dimensions_of_bonding": 3, "is_polar": false, "nearest_neighbours_Å": {"Mg–Al": 2.98, "Sr–Al": 3.48}, "neighbours": {"Sr": "9 Al (6 at 3.48 and 3 at 3.53 Å), 3 Mg at 3.52 Å and 4 Sr (1 at 3.54 and 3 at 3.70 Å)", "Mg": "6 Al at 2.98 Å and 6 Sr at 3.52 Å [icosahedron]", "Al": "2 Mg at 2.98 Å, 4 Al at 2.99 Å and 6 Sr (4 at 3.48 and 2 at 3.53 Å) [icosahedron]"}, "lowest_mixture_of_other_formulas": [{"formula": "SrAl2", "space_group": "Imma", "share_of_atoms": 0.75, "formation_energy_eV_per_atom": -0.3, "structure_is_from": "the Materials Project"}, {"formula": "SrMg2", "space_group": "P6_3/mmc", "share_of_atoms": 0.25, "formation_energy_eV_per_atom": -0.111, "structure_is_from": "the Materials Project"}], "energy_above_that_mixture_meV_per_atom": 29}, "measured": ["Measured on Sr2MgAl3 (P63/mmc): volume 29.69 Å³/atom (293 K, diffraction)."], "notes_on_the_results": {"notes": ["Another structure of this formula, in space group P6_3/mmc, lies 4 meV per atom above the crystal, which counts as a tie, and has nearly the same volume.", "No lower state came from starting with parallel or opposed spins."]}, "run_times": {"relaxation_and_ground_state": ["The learned potential PET-MAD, first guess at the structure, which DFT may not use (6 atoms): 10 s on 4 vCPUs (Intel Xeon).", "r²SCAN single point, 7 runs: from 6 s (6 atoms, 6×6×6 k-mesh, light settings) to 16 s (6 atoms, 6×6×6 k-mesh, spin-polarised, light settings) on 4 vCPUs (AMD EPYC), summing to 73 s.", "r²SCAN single point, 3 runs (12 atoms, 108 k-points, spin-polarised, light settings): 6 to 11 s each on 16 vCPUs (AMD EPYC), summing to 26 s.", "r²SCAN relaxation (6 atoms, 7×7×7 k-mesh, 5 steps): 13 s on 4 vCPUs (AMD EPYC).", "r²SCAN relaxation (6 atoms, 676 k-points, 3 steps): 9 s on 16 vCPUs (AMD EPYC).", "r²SCAN single point with band energies (6 atoms, 7×7×7 k-mesh, bands at 162 k-points): 13 s on 4 vCPUs (AMD EPYC).", "Together these used 17 vCPU-minutes."]}}